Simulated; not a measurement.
{"material": "amorphous SiO₂/largely crystalline HfO₂ with an oxide layer of C, at 3.6×10¹⁴ cations/cm²", "family": "thinner and thicker dipole layers between amorphous silica and largely crystalline hafnia", "design": {"dopant": "C", "codopant": null, "share": 50, "cations": 4}, "added_cations_1e14_per_cm2": {"C": 3.63}, "method": "Learned potentials made this structure. NEP89 quenched the two films, and PET-MAD relaxed them, and then, with every mass set to 25 u, melted the middle of the stack at 5000 K, held it at 3200 K for 4.5 ps, cooled it to 1400 K in 9 ps and then to 100 K, and relaxed it. r²SCAN at 500 eV (PAW, Γ point, dipole correction) then relaxed it for up to 12 steps, towards 0.12 eV/Å. Atoms tagged 0 stayed where the potentials put them, and those tagged 2 moved as one body. The undoped stacks' and crystalline oxides' values were calculated beforehand in the DFT code, with the same PAW files. A threshold shift is the vacuum step of a blank, which is the same stack with a layer of HfO₂, less this stack's. In trials with C alone, at eight cations a cell, no chain of bonds joined the silica to the hafnia in 12 of 16 cells. The shift of such a cell is that of two separate faces with the oxide between them, and not of a bonded gate stack. About half of the carbon was free CO₂. The blank's layer has as many cations as this one. What HSE06 adds to the blank is taken from a blank with eight. No cell was tested for whether bonds still join the silica to the hafnia.", "check_against_measurements": "At this dose the method failed its check. With La, Al and Y, mean shifts from the blank were 0.165 V off, where predicting no shift gives 0.166, though the three came out in the measured order. From the stack with no layer, which wasn't the check's zero, they were 0.05 V off. The measured values were interpolated or scaled from other doses, and the other elements and quantities are unchecked at this one. No measured shift was compared for C.", "limits": "There is no silicon channel, gate metal or fixed charge, and the layer was put at the interface by hand. The potentials have no explicit long-range electrostatics. PET-MAD's energies favour large dipoles more than r²SCAN's do, so it probably exaggerates differences between layers. The slab's free faces can set its gap. The melt's height is fixed by an assumed volume for each oxide, which the added thickness mostly repeats.", "note": "This is one small glass. Its step scatters from glass to glass by 0.6 to 1.2 V, depending on the layer, so only the mean of many is a prediction. A state's shares are as the DFT code divides it among the atoms, and another division would give other shares.", "zero_of_the_shifts": "The blank only adds HfO₂ to HfO₂, which should shift nothing, yet its vacuum step lies 0.21 ± 0.05 V from that of the stack with no layer, for an unknown cause. So the zero of these shifts is unsure by about that much, and those from the blank were mostly more negative than the measured ones.", "r2SCAN": {"vacuum_step_hafnia_less_silica_eV": -2.67, "slab_gap_eV": 2.719, "highest_filled_state_shares": {"O": 0.95, "Si": 0.04, "Hf": 0.0, "C": 0.01}, "lowest_empty_state_shares": {"O": 0.4, "Si": 0.0, "Hf": 0.6, "C": 0.0}, "threshold_shift_V": 0.679, "largest_force_left_eV_per_angstrom": 5.834, "dopants": {"C": {"effective_coordination_number": 2.33, "oxygen_bond_angstrom": 1.214, "share_of_its_oxygens_on_Si": 0.1, "share_of_its_oxygens_on_Hf": 0.6}}, "Si_O_Si_bridges": 47, "oxygens_on_one_Si": 3, "O_O_bonds": 0}, "structure_from_the_learned_potentials": {"cell_angstrom": [10.5, 10.5, 28.0], "elements": "O O O Si O Si O Si O O O Si Si O Si O Si O O Si O O O Si Si O O O Si Si O Si O Si O Si O Si O Si O O Si O Si O O O O Si O O O O O O O O O O Si O Si O Si O O O O O Si O Hf Hf O Hf O O O O O O Hf O Hf Hf O Hf O Hf O O O O O Hf Hf Hf O O Hf O Hf O O O O Hf Hf O O O Hf O O O Hf O O Hf O O O Hf O O O O O O Hf O Hf O O O Hf O O Hf O O Hf O C C C C O O O O O O O O", "tags": "111010011010001111101001000000111001010101100100101101010011110010001110222112122122121111221112111212121121212122121122212221212111212212121221111111111111", "positions_angstrom": [[2.554, 6.103, 9.852], [3.441, 1.005, 11.521], [4.705, 0.088, 9.559], [3.048, 6.274, 8.292], [5.684, 6.038, 9.823], [3.704, 4.766, 5.826], [3.866, 1.414, 7.337], [3.788, 10.037, 10.789], [10.432, 8.74, 12.472], [5.513, 8.206, 5.212], [6.505, 4.776, 11.893], [8.765, 9.824, 6.144], [5.03, 0.634, 8.154], [2.208, 0.648, 5.388], [0.807, 7.654, 13.258], [5.338, 9.767, 11.702], [5.656, 7.319, 8.814], [8.076, 9.205, 11.381], [8.577, 1.439, 9.625], [8.962, 6.721, 6.336], [4.126, 6.069, 11.965], [8.94, 5.704, 7.615], [10.147, 10.12, 5.3], [2.897, 6.879, 11.256], [7.987, 1.631, 8.131], [7.657, 6.452, 5.365], [0.04, 3.918, 8.772], [5.44, 9.821, 7.262], [5.764, 9.775, 5.655], [8.961, 4.293, 8.412], [3.609, 3.338, 12.618], [6.518, 8.808, 11.199], [0.764, 1.417, 8.955], [3.611, 1.467, 5.736], [2.461, 5.691, 5.223], [5.66, 6.072, 11.457], [8.666, 0.412, 7.334], [9.044, 1.892, 11.103], [1.766, 6.825, 7.47], [1.043, 10.308, 8.99], [6.324, 6.992, 7.409], [7.82, 4.152, 9.664], [3.681, 2.598, 11.21], [6.371, 1.542, 8.204], [6.106, 6.777, 5.804], [9.597, 0.628, 11.944], [8.414, 3.063, 7.482], [5.112, 5.533, 5.4], [2.378, 10.023, 9.781], [1.471, 6.856, 5.861], [6.397, 8.502, 9.593], [10.326, 9.568, 9.872], [4.819, 0.511, 5.06], [1.749, 8.19, 14.473], [8.879, 8.308, 6.74], [5.232, 2.949, 10.512], [3.632, 4.993, 7.447], [3.628, 3.132, 5.414], [1.58, 6.696, 12.235], [10.356, 2.862, 11.044], [9.625, 9.621, 11.338], [6.428, 7.378, 11.999], [1.202, 9.896, 5.806], [1.726, 8.403, 5.327], [6.738, 3.556, 10.832], [1.096, 9.805, 7.411], [4.09, 7.516, 8.49], [7.354, 10.024, 5.328], [7.697, 2.551, 11.722], [2.422, 3.075, 10.168], [0.865, 2.838, 9.734], [10.402, 6.494, 5.594], [4.138, 9.443, 22.506], [9.394, 9.438, 22.518], [5.284, 0.69, 22.94], [2.543, 9.451, 18.733], [2.014, 4.271, 19.136], [0.358, 2.438, 21.122], [10.274, 6.812, 14.335], [5.61, 5.942, 21.121], [5.28, 4.193, 22.935], [9.428, 7.941, 18.765], [4.134, 5.94, 22.506], [8.14, 2.439, 20.935], [5.78, 0.881, 17.63], [1.475, 0.69, 21.404], [7.093, 4.16, 19.276], [8.993, 5.568, 15.227], [1.704, 2.65, 17.13], [8.629, 6.123, 18.8], [0.361, 9.44, 21.123], [8.136, 5.942, 20.935], [1.657, 0.71, 19.316], [9.94, 6.261, 16.916], [4.855, 5.672, 18.234], [1.47, 7.689, 21.4], [6.022, 4.174, 17.548], [2.802, 2.26, 18.69], [1.514, 9.171, 17.11], [2.844, 0.695, 22.879], [0.962, 7.589, 16.177], [0.037, 7.685, 22.933], [2.972, 6.128, 18.813], [5.28, 7.691, 22.937], [3.395, 0.204, 14.2], [6.959, 7.563, 19.26], [8.098, 0.691, 22.897], [5.791, 7.515, 17.599], [4.135, 2.44, 22.508], [4.027, 8.043, 18.266], [2.883, 5.937, 20.917], [7.102, 5.944, 14.509], [1.472, 4.188, 21.401], [2.889, 9.451, 20.918], [5.263, 0.895, 15.39], [5.615, 9.443, 21.127], [8.455, 2.433, 18.87], [5.603, 4.725, 15.585], [2.841, 4.192, 22.874], [9.392, 2.436, 22.518], [0.355, 5.937, 21.118], [9.912, 3.948, 15.715], [8.095, 7.691, 22.892], [6.726, 4.191, 21.417], [0.037, 4.187, 22.936], [4.678, 2.749, 17.974], [2.888, 2.438, 20.917], [7.187, 2.418, 17.253], [2.841, 7.692, 22.869], [6.66, 9.461, 17.416], [8.265, 9.503, 18.856], [9.166, 4.72, 13.103], [9.39, 5.936, 22.517], [6.828, 0.785, 19.314], [8.094, 4.19, 22.891], [8.144, 9.448, 20.936], [0.656, 4.298, 17.24], [0.042, 0.688, 22.938], [1.723, 7.622, 19.333], [6.73, 0.692, 21.421], [10.301, 0.895, 15.048], [5.614, 2.441, 21.128], [6.725, 7.692, 21.418], [9.649, 4.13, 18.618], [6.039, 5.872, 15.206], [9.288, 5.321, 12.101], [4.324, 0.556, 14.751], [9.997, 10.341, 15.363], [5.477, 6.958, 15.624], [9.431, 5.949, 11.157], [1.992, 5.966, 16.986], [7.402, 5.888, 17.205], [9.277, 0.665, 18.494], [9.663, 9.267, 15.709], [3.936, 0.383, 18.16], [3.331, 8.436, 11.247]]}, "structure_after_r2SCAN": {"cell_angstrom": [10.5, 10.5, 28.0], "elements": "O O O Si O Si O Si O O O Si Si O Si O Si O O Si O O O Si Si O O O Si Si O Si O Si O Si O Si O Si O O Si O Si O O O O Si O O O O O O O O O O Si O Si O Si O O O O O Si O Hf Hf O Hf O O O O O O Hf O Hf Hf O Hf O Hf O O O O O Hf Hf Hf O O Hf O Hf O O O O Hf Hf O O O Hf O O O Hf O O Hf O O O Hf O O O O O O Hf O Hf O O O Hf O O Hf O O Hf O C C C C O O O O O O O O", "tags": "111010011010001111101001000000111001010101100100101101010011110010001110222112122122121111221112111212121121212122121122212221212111212212121221111111111111", "positions_angstrom": [[2.554, 6.115, 9.848], [3.375, 0.966, 11.448], [4.624, 0.014, 9.498], [3.048, 6.274, 8.292], [5.703, 6.047, 9.788], [3.704, 4.766, 5.826], [3.866, 1.414, 7.337], [3.704, 10.029, 10.736], [10.572, 8.861, 11.993], [5.513, 8.206, 5.212], [6.551, 4.854, 11.917], [8.765, 9.824, 6.144], [5.03, 0.634, 8.154], [2.208, 0.648, 5.388], [0.984, 8.002, 12.922], [5.319, 9.83, 11.674], [5.656, 7.341, 8.788], [8.054, 9.255, 11.344], [8.567, 1.513, 9.641], [8.962, 6.721, 6.336], [4.153, 6.038, 11.926], [8.94, 5.704, 7.615], [10.147, 10.12, 5.3], [2.952, 6.875, 11.231], [7.987, 1.631, 8.131], [7.657, 6.452, 5.365], [0.04, 3.918, 8.772], [5.44, 9.821, 7.262], [5.764, 9.775, 5.655], [8.961, 4.293, 8.412], [3.98, 3.056, 12.964], [6.482, 8.884, 11.145], [0.916, 1.517, 9.015], [3.611, 1.467, 5.736], [2.461, 5.691, 5.223], [5.673, 6.096, 11.405], [8.666, 0.412, 7.334], [9.05, 2.008, 11.097], [1.766, 6.825, 7.47], [1.043, 10.382, 8.938], [6.324, 6.992, 7.409], [7.858, 4.19, 9.721], [3.713, 2.588, 11.421], [6.371, 1.542, 8.204], [6.106, 6.777, 5.804], [9.574, 0.69, 11.883], [8.414, 3.063, 7.482], [5.112, 5.533, 5.4], [2.275, 9.88, 9.788], [1.471, 6.856, 5.861], [6.388, 8.533, 9.556], [10.158, 9.764, 9.619], [4.819, 0.511, 5.06], [1.752, 8.778, 14.141], [8.879, 8.308, 6.74], [5.249, 2.971, 10.606], [3.632, 4.993, 7.447], [3.628, 3.132, 5.414], [1.651, 6.712, 12.248], [10.349, 2.972, 11.071], [9.554, 9.769, 11.096], [6.394, 7.438, 11.912], [1.202, 9.896, 5.806], [1.726, 8.403, 5.327], [6.739, 3.59, 10.886], [1.096, 9.805, 7.411], [4.09, 7.516, 8.49], [7.354, 10.024, 5.328], [7.724, 2.623, 11.789], [2.419, 3.226, 10.458], [0.932, 2.932, 9.811], [10.402, 6.494, 5.594], [4.147, 10.455, 21.886], [9.404, 10.45, 21.898], [5.294, 1.702, 22.32], [2.448, 10.454, 18.038], [1.937, 5.244, 18.592], [0.368, 3.45, 20.502], [10.347, 7.366, 14.014], [5.619, 6.954, 20.501], [5.29, 5.205, 22.315], [9.316, 8.928, 17.933], [4.143, 6.952, 21.886], [8.15, 3.45, 20.315], [5.646, 1.902, 16.874], [1.485, 1.702, 20.784], [7.03, 5.157, 18.682], [8.943, 6.152, 14.51], [1.671, 3.61, 16.566], [8.527, 7.057, 18.139], [0.37, 10.452, 20.503], [8.145, 6.954, 20.314], [1.607, 1.701, 18.728], [9.673, 6.984, 16.335], [4.738, 6.668, 17.705], [1.48, 8.701, 20.78], [5.894, 5.182, 16.961], [2.759, 3.235, 18.087], [1.31, 10.164, 16.542], [2.854, 1.707, 22.259], [0.648, 8.506, 15.728], [0.047, 8.696, 22.313], [2.867, 7.133, 18.176], [5.289, 8.702, 22.317], [2.812, 1.515, 13.964], [6.885, 8.644, 18.686], [8.108, 1.702, 22.277], [5.707, 8.539, 16.991], [4.144, 3.452, 21.888], [3.906, 9.023, 17.625], [2.893, 6.949, 20.297], [7.116, 6.898, 14.156], [1.481, 5.2, 20.781], [2.898, 10.463, 20.298], [4.81, 2.316, 14.894], [5.625, 10.455, 20.506], [8.341, 3.374, 18.208], [5.468, 5.732, 15.036], [2.85, 5.203, 22.254], [9.402, 3.448, 21.898], [0.365, 6.949, 20.498], [9.723, 4.595, 15.312], [8.104, 8.703, 22.271], [6.735, 5.203, 20.797], [0.047, 5.199, 22.316], [4.612, 3.747, 17.432], [2.897, 3.45, 20.297], [7.08, 3.456, 16.614], [2.851, 8.704, 22.249], [6.562, 10.477, 16.788], [8.161, 10.505, 18.186], [9.218, 5.466, 12.424], [9.399, 6.948, 21.897], [6.777, 1.802, 18.679], [8.104, 5.201, 22.271], [8.154, 10.46, 20.316], [0.541, 5.188, 16.69], [0.051, 1.699, 22.318], [1.651, 8.648, 18.747], [6.739, 1.703, 20.801], [10.228, 1.769, 14.462], [5.624, 3.452, 20.507], [6.734, 8.703, 20.798], [9.591, 5.047, 18.122], [5.965, 6.864, 14.694], [9.346, 5.951, 11.351], [3.819, 2.185, 14.145], [9.918, 11.188, 14.662], [5.404, 7.963, 15.048], [9.505, 6.46, 10.343], [1.751, 6.912, 16.501], [7.145, 6.919, 16.764], [9.215, 1.642, 17.846], [9.557, 10.09, 14.944], [3.884, 1.382, 17.597], [3.305, 8.442, 11.339]]}, "run_times": ["melt and quench of 2 cells with the learned potential PET-MAD, 64 runs (156 atoms): 2,138 to 4,787 s each on 4 vCPUs (AMD EPYC, Intel Xeon).", "r²SCAN relaxation, 121 runs (156 atoms): 128 to 679 s each on 16 vCPUs (AMD EPYC, Intel Xeon).", "HSE06 single point, 3 runs (156 atoms): 426 to 552 s each on 16 vCPUs (AMD EPYC)."]}